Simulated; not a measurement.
{"series": "A free film of polar orthorhombic (Pca2₁) Hf0.5Zr0.5O2 with (001) faces, 8 layers of cations thick, at its crystal's own lattice, with both faces ended alike", "what_changes": "the ending", "about": "These values are gathered from the members' own records, and the series may have further members that aren't given here. A pair of members is compared in the methods that have both. The methods disagree on it if two put it in opposite orders, each by more than any stated margin, and it's otherwise too close to tell if one is within that margin. Signs are counted likewise. A percentage is null where the mean size is within the margin. Agreement between methods doesn't show that they're right.", "quantities": [{"quantity": "the film's gap, in eV", "methods_and_checks": [{"for": ["bare"], "about": "Single points, in VASP unless another code is named, on r²SCAN+rVV10 structures that the learned potential PET-MAD searched, at 0 K with static nuclei. One-shot HSE06 is HSE06's energy and levels on r²SCAN+rVV10's orbitals, without self-consistency. The crystals' ionisation energies in HSE06, one-shot or self-consistent, against 9 from photoemission on oxides and GaN: 7% off on average (our mark is 10%), and 3 are too large in size; the changes between them are 71% off (mark 50%), and 24 of 27 go the right way. This missed our marks. A search with twice the effort, from another seed, found a lower form, by over 0.02 J/m², in 0 of 40 bare films that keep their phase. The largest gain was 0.00 J/m², or 0% of their mean surface energy. The records give the forms so found, but a film with no such start may have missed as much. One-shot gaps are wider than self-consistent ones by 10% in TiO2, 32% in CeO2, and within 5% of them in our other compounds that had both."}, {"for": ["2 × (H2O taken up) on each face"], "about": "Single points, in VASP unless another code is named, on r²SCAN+rVV10 structures that the learned potential PET-MAD searched, at 0 K with static nuclei. One-shot HSE06 is HSE06's energy and levels on r²SCAN+rVV10's orbitals, without self-consistency. The crystals' ionisation energies in HSE06, one-shot or self-consistent, against 9 from photoemission on oxides and GaN: 7% off on average (our mark is 10%), and 3 are too large in size; the changes between them are 71% off (mark 50%), and 24 of 27 go the right way. This missed our marks. A search with twice the effort, from another seed, found a lower form, by over 0.02 J/m², in 3 of 34 films with an ending or moved ions that keep their phase. The largest gain was 0.09 J/m², or 8% of their mean surface energy. The records give the forms so found, but a film with no such start may have missed as much. With hydrogen on the faces, the levels depend on which of several nearly tied arrangements is lowest. In 33 of our first 94 watered films with several forms, those within 0.1 eV of each other differed by over 0.5 eV in the vacuum's step, and by up to 1.9 eV, or 30% of an ionisation energy. One-shot gaps are wider than self-consistent ones by 10% in TiO2, 32% in CeO2, and within 5% of them in our other compounds that had both."}, {"for": ["2 × (O replaced by 2 F) on each face"], "about": "Single points, in VASP unless another code is named, on r²SCAN+rVV10 structures that the learned potential PET-MAD searched, at 0 K with static nuclei. One-shot HSE06 is HSE06's energy and levels on r²SCAN+rVV10's orbitals, without self-consistency. The crystals' ionisation energies in HSE06, one-shot or self-consistent, against 9 from photoemission on oxides and GaN: 7% off on average (our mark is 10%), and 3 are too large in size; the changes between them are 71% off (mark 50%), and 24 of 27 go the right way. This missed our marks. A search with twice the effort, from another seed, found a lower form, by over 0.02 J/m², in 3 of 34 films with an ending or moved ions that keep their phase. The largest gain was 0.09 J/m², or 8% of their mean surface energy. The records give the forms so found, but a film with no such start may have missed as much. One-shot gaps are wider than self-consistent ones by 10% in TiO2, 32% in CeO2, and within 5% of them in our other compounds that had both."}], "members": [{"member": "bare", "note": "It has left its phase, as it was cut, and its middle fits the monoclinic (P2₁/c) crystal.", "r²SCAN+rVV10": 4.06, "one-shot HSE06": 5.27, "HSE06": 5.14}, {"member": "2 × (H2O taken up) on each face", "note": "It has left its phase, as it was cut, and its middle fits the monoclinic (P2₁/c) crystal.", "r²SCAN+rVV10": 4.4, "one-shot HSE06": 5.15, "HSE06": 5.05}, {"member": "2 × (O replaced by 2 F) on each face", "note": "It has left its phase, as it was cut, and its middle fits the monoclinic (P2₁/c) crystal.", "r²SCAN+rVV10": 4.35, "one-shot HSE06": 5.55, "HSE06": 5.45}], "agreement": {"margin": 0.05, "all methods": {"on_each_member's_sign": {"agree": 3, "disagree": 0}, "on_each_pair's_order": {"agree": 1, "disagree": 1, "too_close_to_tell": 1}}, "one-shot HSE06 against r²SCAN+rVV10": {"on_each_member's_sign": {"agree": 3, "disagree": 0}, "on_each_pair's_order": {"agree": 1, "disagree": 1, "too_close_to_tell": 1}, "mean_difference": 1.05, "mean_absolute_difference_as_percent_of_the_mean_size": 24.7, "mean_absolute_difference_in_changes_between_members_as_percent_of_their_mean_size": 135.3}, "HSE06 against r²SCAN+rVV10": {"on_each_member's_sign": {"agree": 3, "disagree": 0}, "on_each_pair's_order": {"agree": 1, "disagree": 1, "too_close_to_tell": 1}, "mean_difference": 0.943, "mean_absolute_difference_as_percent_of_the_mean_size": 22.1, "mean_absolute_difference_in_changes_between_members_as_percent_of_their_mean_size": 132.4}}}, {"quantity": "the vacuum's level beside the polarisation's negative face, over that beside its positive one, in eV", "methods_and_checks": [{"for": ["bare"], "about": "Single points, in VASP unless another code is named, on r²SCAN+rVV10 structures that the learned potential PET-MAD searched, at 0 K with static nuclei. One-shot HSE06 is HSE06's energy and levels on r²SCAN+rVV10's orbitals, without self-consistency. It hasn't been checked against measurements. A search with twice the effort, from another seed, found a lower form, by over 0.02 J/m², in 0 of 40 bare films that keep their phase. The largest gain was 0.00 J/m², or 0% of their mean surface energy. The records give the forms so found, but a film with no such start may have missed as much."}, {"for": ["2 × (H2O taken up) on each face"], "about": "Single points, in VASP unless another code is named, on r²SCAN+rVV10 structures that the learned potential PET-MAD searched, at 0 K with static nuclei. One-shot HSE06 is HSE06's energy and levels on r²SCAN+rVV10's orbitals, without self-consistency. It hasn't been checked against measurements. A search with twice the effort, from another seed, found a lower form, by over 0.02 J/m², in 3 of 34 films with an ending or moved ions that keep their phase. The largest gain was 0.09 J/m², or 8% of their mean surface energy. The records give the forms so found, but a film with no such start may have missed as much. With hydrogen on the faces, the levels depend on which of several nearly tied arrangements is lowest. In 33 of our first 94 watered films with several forms, those within 0.1 eV of each other differed by over 0.5 eV in the vacuum's step, and by up to 1.9 eV, or 30% of an ionisation energy."}, {"for": ["2 × (O replaced by 2 F) on each face"], "about": "Single points, in VASP unless another code is named, on r²SCAN+rVV10 structures that the learned potential PET-MAD searched, at 0 K with static nuclei. One-shot HSE06 is HSE06's energy and levels on r²SCAN+rVV10's orbitals, without self-consistency. It hasn't been checked against measurements. A search with twice the effort, from another seed, found a lower form, by over 0.02 J/m², in 3 of 34 films with an ending or moved ions that keep their phase. The largest gain was 0.09 J/m², or 8% of their mean surface energy. The records give the forms so found, but a film with no such start may have missed as much."}], "members": [{"member": "bare", "note": "It has left its phase, as it was cut, and its middle fits the monoclinic (P2₁/c) crystal.", "r²SCAN+rVV10": 0.0, "r²SCAN": 0.0, "PBEsol": 0.0, "LDA": 0.0}, {"member": "2 × (H2O taken up) on each face", "note": "It has left its phase, as it was cut, and its middle fits the monoclinic (P2₁/c) crystal.", "r²SCAN+rVV10": 0.0, "r²SCAN": 0.0, "PBEsol": 0.0, "LDA": 0.0}, {"member": "2 × (O replaced by 2 F) on each face", "note": "It has left its phase, as it was cut, and its middle fits the monoclinic (P2₁/c) crystal.", "r²SCAN+rVV10": 0.0, "r²SCAN": 0.0, "PBEsol": 0.0, "LDA": 0.0}], "agreement": {"margin": 0.05, "all methods": {"on_each_member's_sign": {"agree": 0, "disagree": 0, "too_close_to_tell": 3}, "on_each_pair's_order": {"agree": 0, "disagree": 0, "too_close_to_tell": 3}}, "r²SCAN against r²SCAN+rVV10": {"on_each_member's_sign": {"agree": 0, "disagree": 0, "too_close_to_tell": 3}, "on_each_pair's_order": {"agree": 0, "disagree": 0, "too_close_to_tell": 3}, "mean_difference": 0.0, "mean_absolute_difference_as_percent_of_the_mean_size": null, "mean_absolute_difference_in_changes_between_members_as_percent_of_their_mean_size": null}, "PBEsol against r²SCAN+rVV10": {"on_each_member's_sign": {"agree": 0, "disagree": 0, "too_close_to_tell": 3}, "on_each_pair's_order": {"agree": 0, "disagree": 0, "too_close_to_tell": 3}, "mean_difference": 0.0, "mean_absolute_difference_as_percent_of_the_mean_size": null, "mean_absolute_difference_in_changes_between_members_as_percent_of_their_mean_size": null}, "LDA against r²SCAN+rVV10": {"on_each_member's_sign": {"agree": 0, "disagree": 0, "too_close_to_tell": 3}, "on_each_pair's_order": {"agree": 0, "disagree": 0, "too_close_to_tell": 3}, "mean_difference": 0.0, "mean_absolute_difference_as_percent_of_the_mean_size": null, "mean_absolute_difference_in_changes_between_members_as_percent_of_their_mean_size": null}}}]}